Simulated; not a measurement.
{"formula": "Cs2La2TeS3", "space_group": "P3m1", "property": "refractive index and optical absorption", "method": {"name": "r²SCAN+rVV10 by independent particles, moved to HSE06's gap, without excitons, local fields, phonons or spin–orbit coupling", "program": "dft", "known_error": "In our tests on 54 crystals with direct gaps over 1.2 eV, it missed the refractive index measured below the gap by 3% on average, while Abbe numbers were about a quarter too high, and absorption near the edge was often only half the measured."}, "notes": ["If p, d or f levels of Te form a band edge, spin–orbit coupling mixes them, which can brighten a weak or forbidden transition, though not one that parity forbids, and can shrink the spread between polarisations. r²SCAN+rVV10 misplaces the f levels of La, so the transitions from or to them are unreliable.", "The onsets share the error of HSE06's gap. In our tests on 150 semiconductors to which it gave 1 to 4 eV, HSE06 missed the measured gap by 0.3 eV on average, and was up to about 1 eV too narrow in ionic ones.", "The remaining notes are on the crystal's structure and ground state.", "The gap in r²SCAN+rVV10 is typically 20 to 30% too narrow, by our tests.", "With spin–orbit coupling a gap in r²SCAN+rVV10 is usually too narrow, so it needn't be nearer the real one than the gap without."], "caution": "Some of these results are doubtful; see the notes after them.", "structure": {"cell": {"a": 4.394, "c": 16.518}, "sites": [["Cs", "1a", 0, 0, 0], ["Cs", "1b", "1/3", "2/3", 0.4783], ["La", "1c", "2/3", "1/3", 0.2386], ["La", "1c", "2/3", "1/3", 0.7612], ["Te", "1a", 0, 0, 0.6435], ["S", "1a", 0, 0, 0.3277], ["S", "1b", "1/3", "2/3", 0.1484], ["S", "1b", "1/3", "2/3", 0.8489]], "relaxed_in": "r²SCAN+rVV10", "starting_structure": "a calculated one from the Open Quantum Materials Database"}, "values": {"refractive_index_at_long_wavelengths": 2.25, "electronic_permittivity": 5.07, "refractive_index_at_589_nm": 2.42, "refractive_index_at_589_nm_by_polarisation": {"across c": 2.47, "along c": 2.33}, "birefringence_at_long_wavelengths": 0.081, "birefringence_at_589_nm": 0.141, "abbe_number": null, "onset_of_direct_absorption_at_1_per_μm_eV": 2.65, "onset_above_band_gap_eV": 0.52, "onset_of_direct_absorption_at_10_per_μm_eV": 3.03, "direct_absorption_at_589_nm_per_μm": 0, "efficiency_of_an_ideal_solar_cell_0.5_μm_thick_by_direct_absorption_percent": 7.3}, "ground_state": {"method": "r²SCAN+rVV10", "program": "dft", "energy_above_hull_meV_per_atom": 20, "magnetic_order": "none"}, "notes_on_the_results": {"notes": ["Every transition is moved up by 0.45 eV, which makes the least direct gap 2.65 eV, as in HSE06. The band gap in HSE06 is 2.13 eV, and without phonons nothing is absorbed between the two.", "The transition across r²SCAN+rVV10's least direct gap, at M, is weak: its Kane energy 2|p|²/m is 0.72 eV, as a mean over polarisations (1.1 across c and 0.00 along c). The first transition at that point whose mean Kane energy is 1 eV or more lies 0.53 eV higher.", "Some polarisation reaches 1 per μm at 2.65 eV, and at 3.17 eV all of them do, a spread of 0.52 eV. By axis, it is first reached at 2.65 eV across c and 3.17 eV along c.", "Up to 10 eV, the mean ε₂, smoothed by 0.1 eV, has peaks of 2.4 at 3.2 eV, 5.0 at 4.3 eV and 7.5 at 7.0 eV.", "The mean index rises by 0.2142 from 656 to 486 nm, for an Abbe number of 6.7, which doesn't count, since the crystal absorbs at or near those wavelengths.", "Sunlight (AM1.5G) offers 11.8 mA/cm² above the band gap of 2.13 eV, of which a film 500 nm thick on a mirror, with no reflection at its front, absorbs 4.4 by direct transitions. With only the radiative loss of a perfect absorber with that gap, a film's efficiency would be 7.3%. With so indirect a gap a real film also absorbs with a phonon's help, as silicon does, and could be far more efficient.", "Spin–orbit coupling, which is left out, narrows the least direct gap by 0.08 eV, and may move the onsets by as much."]}, "run_times": {"this_property": ["HSE06 single point with band energies (8 atoms, 36 k-points, bands at 2 k-points): 36 s on 16 vCPUs (Intel Xeon).", "r²SCAN+rVV10 single point with independent-particle optics (8 atoms, 98 k-points, 109 bands, k·p interpolation between the k-points): 69 s on 4 vCPUs (Intel Xeon).", "r²SCAN+rVV10 single point with independent-particle optics (8 atoms, 98 k-points, 1 k-point for the optics, 41 empty bands): 46 s on 4 vCPUs (Intel Xeon).", "Together these used 17 vCPU-minutes."]}}